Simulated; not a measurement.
{"layers_of": "H", "formula": "H", "series": "Only the coverage changes.", "face": "HfSi(210)", "about": "Part of a network of reactions for the thermal atomic layer deposition of HfSi on itself. The slab was cut from the crystal at rev-vdW-DF2's lattice (a = 6.878, b = 3.778, c = 5.234 Å), and is 6.0 Å thick, with its lowest 42% of atoms held and Si outermost. In rev-vdW-DF2 it had the lowest surface energy of 39 endings of 9 low-index faces that aren't polar, each in its smallest cell, at chemical potentials midway between those of the film's equilibria with its two neighbouring solids. In rev-vdW-DF2's tests of this slab with Cl, CO and an adatom, a finer k-mesh than the energies' moved an energy of adsorption by up to 0.004 eV (0.2%), a wider cell (where the site was the same) by 0.009 eV (0.5%), and more held layers by 0.07 eV (4.1%), where the percentages are of those energies' mean size.", "method": "Plane-wave PAW DFT in our DFT code. rev-vdW-DF2 made the structures and vibrations, from starts that learned potentials proposed, and r²SCAN+rVV10, optB88-vdW and RPBE are single points on those structures. optB88-vdW is close kin to rev-vdW-DF2, so their agreement shows little. RPBE has no dispersion, so it binds large fragments too weakly, to the slab and to each other. A star marks what is adsorbed. Energies are electronic, with no zero-point energy unless they say so. PET-MAD ran with D3 dispersion. The slab is Hf24Si24, with its lowest 20 atoms held, in a cell of 1.07 nm² by 22.5 Å, with a dipole correction. Its k-mesh is 2×2 shifted for structures and 3×3 for energies, which are extrapolated from a Gaussian smearing of 0.2 eV. Each energy had a search for lower electronic states. rev-vdW-DF2's also tested for a magnet, and the other methods have spin only where it found one. Each layer is the lowest that was found with every copy whole and touching the slab, and with no atom of the slab over about 1.8 Å from its site. It has to repeat with the cell, so an order that doesn't fit is missed. Copies may not come within bonding distance, of about 1.25 single bonds, except by metal, Si or B atoms, or as bare P. Nothing here tests a layer against breaking up, or against a compound of the film.", "known_errors": ["Against 9 binding energies of H, O and small molecules on Ru, Rh and Ir, derived from measurements, the mean absolute error was 0.33 eV (29% of the mean size) in rev-vdW-DF2, 0.49 (43%) in r²SCAN+rVV10, 0.33 (29%) in optB88-vdW and 0.29 (25%) in RPBE. In rev-vdW-DF2, all of them were too strong. RPBE's error is mostly that of NH₃ and two alkanes, which it binds too weakly or not at all. In rev-vdW-DF2, 7 differences between them of over 0.2 eV (0.61 on average) were 25% off, and 100% had the right sign. So rev-vdW-DF2 missed our pass mark (0.2 eV and 25%, with differences under 50% off and 85% right in sign). Trends between faces are barely tested. No measured case had a halogen, a precursor or a large ligand, or was on Mo or a compound.", "Against the 7 densest layers seen in vacuum on Ru and Rh, the mean absolute error was 0.10 of a layer (17% of the mean size) in rev-vdW-DF2, 0.14 (23%) in r²SCAN+rVV10, 0.10 (17%) in optB88-vdW and 0.08 (14%) in RPBE. Ours end where one more molecule binds by under 30 kT, partly at assumed temperatures, and Cl's and Br's were 56% and 31% too dense in rev-vdW-DF2, though slow sticking may limit the measured ones. Against 2 measured falls of binding with coverage on Ru, the mean absolute error was 0.18 eV (41% of the mean size) in rev-vdW-DF2, 0.15 (34%) in r²SCAN+rVV10, 0.18 (40%) in optB88-vdW and 0.07 (16%) in RPBE. So rev-vdW-DF2 met our pass mark (20% in the layers, and 0.2 eV and 50% in the falls). No measured case was of a large ligand, or on Mo or a compound.", "For 42 random fragments and faces, a search twice as long from another seed differed by 0.010 eV a copy on average over 216 counts (4% of their mean change with coverage), and 0.24 at worst, where no atom of the slab had moved by over 0.8 Å. Where one had, it was 0.037 eV a copy on average over 69 counts (11% of their mean change with coverage), and 0.23 at worst.", "In 54 random cases with no spin in the narrower cells, VASP's r²SCAN+rVV10 gave the changes in a copy's mean energy with coverage within 0.011 eV of this program's on average (2.4% of their mean size), and 0.05 eV at worst."], "search": "At each count the learned potential PET-MAD began 64 to 112 relaxations, of ordered and random arrangements and of changes to the lowest. Another learned potential also ranked the lowest, with short anneals. DFT relaxed up to 5 of each count, and a lower one may exist.", "reaction": "½ H2(g) → H*", "how_to_read": "A further copy's energy is the mean for those added since the row before. Structures have z from the clean slab's highest atom. Only the last listed copy vibrates, with everything else still, and it needn't be a typical one.", "clean_face_in_rev-vdW-DF2": {"sides_Å": [[11.48, 0.0], [-4.77, 9.32]], "repeats_of_its_smallest_cell": 2, "work_function_eV": 4.4, "highest_atoms_Å": "Si 4.94 3.32 -0.71; Si 2.56 7.98 -0.71; Si -0.15 2.08 -0.71; Si -2.54 6.73 -0.71; Hf 2.24 3.33 -0.88; Hf -0.15 7.99 -0.88; Hf 7.37 4.53 -0.87; Hf 4.98 9.19 -0.87; Hf 4.35 5.90 -0.44; Hf 6.74 1.24 -0.44; Hf -0.80 4.75 -0.43; Hf 1.59 0.09 -0.43; Si 1.60 5.85 -0.01; Si 3.99 1.19 -0.01; Si 6.65 7.20 0.00; Si 9.04 2.55 0.00"}, "layers": [{"copies": 1, "per_nm²": 0.9, "each_further_copy_eV": {"rev-vdW-DF2": -0.23, "r²SCAN+rVV10": -0.27, "optB88-vdW": -0.21, "RPBE": -0.07, "range": "0.20 eV, 103% of their mean size (0.06 eV without RPBE)", "signs": "agree"}, "in_rev-vdW-DF2": {"copies_by_their_bonds": {"H to 2 Hf": 1}, "bonds_to_the_slab_Å": {"H–Hf": "1.99 to 2.01"}, "mean_bader_charge_e": -0.54, "work_function_eV": 4.39, "largest_move_of_a_slab_atom_Å": 0.12, "the_last_copy's_wavenumbers_cm-1": "444 925 1332", "structure_Å": "H 7.23 2.98 0.48"}}, {"copies": 4, "per_nm²": 3.7, "each_further_copy_eV": {"rev-vdW-DF2": -0.23, "r²SCAN+rVV10": -0.26, "optB88-vdW": -0.21, "RPBE": -0.05, "range": "0.21 eV, 112% of their mean size (0.05 eV without RPBE)", "signs": "agree"}, "mean_of_all_copies_eV": {"rev-vdW-DF2": -0.23, "r²SCAN+rVV10": -0.26, "optB88-vdW": -0.21, "RPBE": -0.06}, "in_rev-vdW-DF2": {"copies_by_their_bonds": {"H to 2 Hf": 4}, "bonds_to_the_slab_Å": {"H–Hf": "1.99 to 2.04"}, "to_the_nearest_other_copy_Å": "2.25 to 2.71", "mean_bader_charge_e": -0.51, "work_function_eV": 4.44, "largest_move_of_a_slab_atom_Å": 0.31, "the_last_copy's_wavenumbers_cm-1": "395 982 1172", "structure_Å": "H 7.07 3.01 0.56; H 5.90 4.94 0.58; H 3.60 4.23 0.47; H -2.65 5.06 0.54"}}, {"copies": 6, "per_nm²": 5.6, "each_further_copy_eV": {"rev-vdW-DF2": -0.23, "r²SCAN+rVV10": -0.26, "optB88-vdW": -0.21, "RPBE": -0.06, "range": "0.20 eV, 105% of their mean size (0.05 eV without RPBE)", "signs": "agree"}, "mean_of_all_copies_eV": {"rev-vdW-DF2": -0.23, "r²SCAN+rVV10": -0.26, "optB88-vdW": -0.21, "RPBE": -0.06}, "in_rev-vdW-DF2": {"copies_by_their_bonds": {"H to 2 Hf": 6}, "bonds_to_the_slab_Å": {"H–Hf": "1.98 to 2.03"}, "to_the_nearest_other_copy_Å": "2.24 to 2.77", "mean_bader_charge_e": -0.51, "work_function_eV": 4.45, "largest_move_of_a_slab_atom_Å": 0.34, "the_last_copy's_wavenumbers_cm-1": "531 1009 1283", "structure_Å": "H 0.86 3.98 0.57; H 4.69 7.65 0.54; H -0.24 0.37 0.55; H 1.13 8.98 0.52; H 3.62 4.24 0.42; H 8.28 0.24 0.55"}}, {"copies": 8, "per_nm²": 7.5, "each_further_copy_eV": {"rev-vdW-DF2": -0.16, "r²SCAN+rVV10": -0.18, "optB88-vdW": -0.14, "RPBE": 0.01, "range": "0.19 eV, 155% of their mean size (0.04 eV without RPBE)", "signs": "too near zero to tell"}, "mean_of_all_copies_eV": {"rev-vdW-DF2": -0.21, "r²SCAN+rVV10": -0.24, "optB88-vdW": -0.19, "RPBE": -0.04}, "in_rev-vdW-DF2": {"copies_by_their_bonds": {"H to 2 Hf": 8}, "bonds_to_the_slab_Å": {"H–Hf": "2.00 to 2.02"}, "to_the_nearest_other_copy_Å": "2.68 to 2.70", "mean_bader_charge_e": -0.51, "work_function_eV": 4.49, "largest_move_of_a_slab_atom_Å": 0.27, "the_last_copy's_wavenumbers_cm-1": "427 995 1260", "structure_Å": "H -0.13 0.29 0.52; H -1.52 8.67 0.56; H -2.51 4.94 0.52; H 4.73 7.67 0.56; H 7.12 3.01 0.56; H 0.86 4.01 0.56; H 3.54 4.37 0.50; H 1.15 9.02 0.50"}}, {"copies": 10, "per_nm²": 9.4, "each_further_copy_eV": {"rev-vdW-DF2": 0.03, "r²SCAN+rVV10": -0.01, "optB88-vdW": 0.05, "RPBE": 0.14, "range": "0.15 eV, of values near zero (0.06 eV without RPBE)", "signs": "too near zero to tell"}, "mean_of_all_copies_eV": {"rev-vdW-DF2": -0.16, "r²SCAN+rVV10": -0.19, "optB88-vdW": -0.14, "RPBE": -0.01}, "in_rev-vdW-DF2": {"copies_by_their_bonds": {"H to 2 Hf": 7, "H to 1 Hf and 1 Si": 3}, "bonds_to_the_slab_Å": {"H–Hf": "1.98 to 2.18", "H–Si": "1.59 to 1.62"}, "to_the_nearest_other_copy_Å": "2.19 to 2.60", "mean_bader_charge_e": -0.54, "work_function_eV": 4.46, "largest_move_of_a_slab_atom_Å": 0.33, "the_last_copy_is_bonded": "H to 2 Hf", "the_last_copy's_wavenumbers_cm-1": "453 968 1261", "structure_Å": "H 3.55 4.23 0.42; H 7.30 2.99 0.64; H 4.86 7.62 0.61; H -2.60 4.99 0.41; H 2.73 6.15 1.09; H -3.91 7.83 1.07; H -1.48 3.22 1.11; H 0.95 4.17 0.59; H -0.22 0.31 0.45; H -1.55 8.61 0.57"}}, {"copies": 14, "per_nm²": 13.1, "each_further_copy_eV": {"rev-vdW-DF2": -0.17, "r²SCAN+rVV10": -0.2, "optB88-vdW": -0.16, "RPBE": -0.01, "range": "0.19 eV, 141% of their mean size (0.04 eV without RPBE)", "signs": "too near zero to tell"}, "mean_of_all_copies_eV": {"rev-vdW-DF2": -0.17, "r²SCAN+rVV10": -0.2, "optB88-vdW": -0.15, "RPBE": -0.01}, "in_rev-vdW-DF2": {"copies_by_their_bonds": {"H to 2 Hf": 11, "H to 1 Si": 2, "H to 1 Hf and 1 Si": 1}, "bonds_to_the_slab_Å": {"H–Hf": "2.00 to 2.29", "H–Si": "1.50 to 1.57"}, "to_the_nearest_other_copy_Å": "2.24 to 2.59", "mean_bader_charge_e": -0.52, "work_function_eV": 4.6, "largest_move_of_a_slab_atom_Å": 0.39, "the_last_copy_is_bonded": "H to 2 Hf", "the_last_copy's_wavenumbers_cm-1": "527 1013 1270", "structure_Å": "H 1.87 1.90 0.60; H -1.52 3.20 1.13; H 3.46 4.33 0.56; H -0.15 0.18 0.56; H -2.61 5.04 0.43; H 1.06 9.10 0.52; H 5.94 5.06 0.57; H 4.34 1.70 1.45; H 7.28 3.00 0.63; H -1.45 8.90 0.59; H 4.87 7.61 0.60; H 8.26 0.21 0.63; H -4.30 7.13 1.43; H 0.79 3.93 0.57"}}, {"copies": 16, "per_nm²": 15.0, "each_further_copy_eV": {"rev-vdW-DF2": -0.13, "r²SCAN+rVV10": -0.18, "optB88-vdW": -0.14, "RPBE": -0.01, "range": "0.17 eV, 148% of their mean size (0.05 eV without RPBE)", "signs": "too near zero to tell"}, "mean_of_all_copies_eV": {"rev-vdW-DF2": -0.16, "r²SCAN+rVV10": -0.19, "optB88-vdW": -0.15, "RPBE": -0.01}, "in_rev-vdW-DF2": {"copies_by_their_bonds": {"H to 2 Hf": 12, "H to 1 Si": 4}, "bonds_to_the_slab_Å": {"H–Hf": "2.02 to 2.07", "H–Si": "1.50"}, "to_the_nearest_other_copy_Å": "2.45 to 2.54", "mean_bader_charge_e": -0.53, "work_function_eV": 4.61, "largest_move_of_a_slab_atom_Å": 0.33, "the_last_copy_is_bonded": "H to 2 Hf", "the_last_copy's_wavenumbers_cm-1": "548 994 1143", "structure_Å": "H -2.54 4.87 0.53; H -0.16 0.22 0.53; H 1.05 9.06 0.53; H 3.44 4.41 0.53; H -4.24 7.18 1.44; H -1.85 2.53 1.44; H 4.33 1.67 1.44; H 1.94 6.33 1.44; H 0.91 4.17 0.59; H -1.48 8.83 0.59; H 8.38 0.39 0.60; H 5.99 5.05 0.61; H 4.89 7.62 0.59; H 7.27 2.96 0.59; H 1.87 1.90 0.61; H -0.51 6.56 0.61"}}, {"copies": 18, "per_nm²": 16.8, "each_further_copy_eV": {"rev-vdW-DF2": 0.22, "r²SCAN+rVV10": 0.22, "optB88-vdW": 0.26, "RPBE": 0.44, "range": "0.22 eV, 77% of their mean size (0.04 eV without RPBE)", "signs": "agree"}, "mean_of_all_copies_eV": {"rev-vdW-DF2": -0.12, "r²SCAN+rVV10": -0.15, "optB88-vdW": -0.1, "RPBE": 0.04}, "in_rev-vdW-DF2": {"copies_by_their_bonds": {"H to 2 Hf": 12, "H to 1 Si": 4, "H to 4 Hf": 2}, "bonds_to_the_slab_Å": {"H–Hf": "2.01 to 2.19", "H–Si": "1.50"}, "to_the_nearest_other_copy_Å": "2.44 to 2.57", "copies_under_a_slab_atom": 2, "mean_bader_charge_e": -0.53, "work_function_eV": 4.55, "largest_move_of_a_slab_atom_Å": 0.31, "the_last_copy_is_bonded": "H to 2 Hf", "the_last_copy's_wavenumbers_cm-1": "553 1009 1055", "structure_Å": "H 3.42 4.45 0.52; H -4.25 7.14 1.46; H 4.31 1.69 1.46; H 9.63 2.51 1.52; H 3.26 5.00 -1.85; H 1.92 6.32 1.52; H 4.89 7.60 0.60; H 1.03 9.10 0.53; H -2.16 4.39 -1.85; H -0.40 6.54 0.62; H 8.97 4.83 0.52; H 7.26 2.94 0.61; H 8.41 0.40 0.62; H 6.02 5.09 0.62; H 0.87 4.16 0.61; H 1.85 1.93 0.62; H -0.13 0.16 0.54; H -1.46 8.85 0.60"}}, {"copies": 22, "per_nm²": 20.6, "each_further_copy_eV": {"rev-vdW-DF2": 0.22, "r²SCAN+rVV10": 0.21, "optB88-vdW": 0.25, "RPBE": 0.39, "range": "0.18 eV, 67% of their mean size (0.04 eV without RPBE)", "signs": "agree"}, "mean_of_all_copies_eV": {"rev-vdW-DF2": -0.06, "r²SCAN+rVV10": -0.08, "optB88-vdW": -0.04, "RPBE": 0.1}, "in_rev-vdW-DF2": {"copies_by_their_bonds": {"H to 2 Hf": 12, "H to 1 Si": 4, "H to 4 Hf": 4, "H to 1 Hf": 2}, "bonds_to_the_slab_Å": {"H–Hf": "1.85 to 2.17", "H–Si": "1.49 to 1.50"}, "to_the_nearest_other_copy_Å": "1.98 to 2.45", "copies_under_a_slab_atom": 4, "mean_bader_charge_e": -0.51, "work_function_eV": 4.91, "largest_move_of_a_slab_atom_Å": 0.3, "the_last_copy_is_bonded": "H to 4 Hf", "the_last_copy's_wavenumbers_cm-1": "889 1035 1126", "structure_Å": "H 1.88 1.92 0.59; H 6.10 5.03 0.60; H -0.10 0.13 0.53; H 8.48 0.37 0.61; H -2.49 4.79 0.53; H -1.89 2.47 1.56; H 1.63 6.26 1.62; H -2.14 4.39 -1.87; H 0.89 4.12 0.59; H 5.06 7.61 0.52; H 6.47 1.47 1.40; H 1.20 8.93 0.44; H 3.59 4.27 0.44; H 4.08 6.13 1.40; H -0.51 6.58 0.59; H -1.50 8.78 0.59; H 4.02 1.60 1.62; H 7.20 7.13 1.56; H 5.66 0.35 -1.83; H 3.27 5.00 -1.82; H 7.44 2.95 0.52; H -4.52 9.04 -1.87"}}, {"copies": 25, "per_nm²": 23.4, "mean_of_all_copies_eV": {"rev-vdW-DF2": -0.03, "r²SCAN+rVV10": -0.05, "optB88-vdW": -0.02, "RPBE": 0.12}, "in_rev-vdW-DF2": {"copies_by_their_bonds": {"H to 2 Hf": 8, "H to 1 Hf and 1 Si": 5, "H to 1 Si": 4, "H to 2 Hf and 1 Si": 2, "H to 4 Hf": 2, "H to 1 Hf": 2, "H to 3 Hf": 2}, "bonds_to_the_slab_Å": {"H–Hf": "1.86 to 2.33", "H–Si": "1.49 to 1.86"}, "to_the_nearest_other_copy_Å": "1.73 to 2.49", "copies_under_a_slab_atom": 5, "mean_bader_charge_e": -0.54, "work_function_eV": 4.92, "largest_move_of_a_slab_atom_Å": 1.39, "the_last_copy_is_bonded": "H to 3 Hf", "the_last_copy's_wavenumbers_cm-1": "668 1195 1350", "structure_Å": "H -0.23 4.49 1.42; H 2.42 3.80 1.12; H 1.32 2.04 0.52; H 0.27 6.34 0.38; H 1.48 5.31 2.61; H 8.90 4.68 0.55; H 3.97 2.73 2.39; H 9.38 2.38 1.67; H 2.67 6.11 0.85; H -2.22 4.34 -1.84; H 3.00 0.77 1.50; H 1.53 -0.11 1.68; H 1.21 8.72 0.41; H -1.31 8.55 0.50; H 4.84 7.61 0.63; H 5.24 1.34 1.15; H 8.54 0.69 0.43; H 4.76 0.62 -1.01; H 7.07 7.02 1.57; H 5.94 5.13 0.53; H 7.19 2.95 0.60; H 7.05 0.88 1.55; H 6.61 9.40 0.42; H -4.45 8.99 -1.81; H 2.57 5.20 -1.12"}}], "denser_layers": "The search stopped at our limit of 24 copies a nm². The last rows may lie past any real saturation.", "unevenness": "In rev-vdW-DF2 these counts lie above patches of a thinner and a denser layer: 10 (0.29 eV a cell). Either the copies gather into islands, or the denser layer rebuilds the face, or the cell or the search missed a lower arrangement.", "lower_structures": ["In rev-vdW-DF2, with 25 in the cell, a start in which one of the slab's atoms left its site ended 0.52 eV a cell lower, so that layer is at best metastable."], "whether_the_methods_agree_on_further_copies": {"margin_eV": 0.05, "on_each_member's_sign": {"agree": 5, "disagree": 0, "too_close_to_tell": 4}, "on_each_pair's_order": {"agree": 25, "disagree": 0, "too_close_to_tell": 11}}, "doubts": ["Some of these results are doubtful; see the notes after them."], "notes_on_the_results": {"doubts": ["With 25 in the cell, atoms of the slab move by up to 1.4 Å, which the listed structures don't show. So those energies include a lifting of atoms or a rebuilding of the face, which wasn't searched for itself. They can lie several eV a cell above the lowest, so no further copy's energy is listed between such a row and the next."]}, "run_times": ["a search for a fragment's layers with the learned potential PET-MAD (73 atoms): 1,253 s on 16 vCPUs (AMD EPYC).", "anneals by molecular dynamics, and relaxations with a learned potential, and not DFT, 10 runs (49 to 73 atoms): 20 to 132 s each on one shared H100.", "relaxations with a learned potential, and not DFT, 10 runs (49 to 73 atoms): 1 to 3 s each on one shared H100.", "rev-vdW-DF2 relaxation of a slab in our DFT code, 43 runs (48 to 73 atoms): 25 to 192 s each on 16 vCPUs (AMD EPYC, Intel Xeon).", "rev-vdW-DF2 single point on a slab in our DFT code, with a search for lower electronic states, 12 runs (48 to 73 atoms): 25 to 1,534 s each on 16 vCPUs (AMD EPYC, Intel Xeon).", "r²SCAN+rVV10 single point on a slab in our DFT code, with a search for lower electronic states, 11 runs (48 to 73 atoms): 59 to 234 s each on 16 vCPUs (AMD EPYC, Intel Xeon).", "optB88-vdW single point on a slab in our DFT code, with a search for lower electronic states, 11 runs (48 to 73 atoms): 25 to 205 s each on 16 vCPUs (AMD EPYC, Intel Xeon).", "RPBE single point on a slab in our DFT code, with a search for lower electronic states, 11 runs (48 to 73 atoms): 24 to 110 s each on 16 vCPUs (AMD EPYC, Intel Xeon).", "rev-vdW-DF2 force constants of an adsorbate by finite differences in our DFT code, 10 runs (49 to 73 atoms): 58 to 163 s each on 16 vCPUs (AMD EPYC, Intel Xeon)."]}